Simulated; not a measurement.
{"formula": "C13H6O4S5", "space_group": "Cm", "property": "Bader charges", "method": {"name": "r²SCAN+rVV10, with Bader's analysis of the density", "program": "our DFT code", "known_error": "In our tests on over 100 crystals, our DFT code's and VASP's mean charges of an element differed by 0.01 e in the median, and by about 0.3 e at most, in perchlorates, where our DFT code's match a calculation with all the electrons."}, "notes": ["Sites are numbered by element in the order of the structure's list, and are given only where an element's atoms differ by 0.05 e or more.", "A Bader charge is not an oxidation state: in a salt it's usually smaller, and in an alloy it also counts how the atoms share the space.", "Our own script averages the atoms' charges, and gives any maximum of the density on a bond between two like atoms of a non-metal or metalloid to those atoms.", "The remaining notes are on the crystal's structure and ground state.", "In a crystal of molecules, the gap in r²SCAN+rVV10 was typically 35 to 45% narrower than by G₀W₀ in our tests."], "values": {"mean_charges_e": {"C": 0.18, "H": 0.14, "O": -1.16, "S": 0.28}, "charges_of_unlike_sites_e": {"C1": -0.7, "C2": 0.43, "C3": 0.97, "C4": -0.29, "C5": 0.01, "C6": -0.01, "C7": 0.44, "H1": 0.11, "H2": 0.15, "H3": 0.17, "S1": 0.15, "S2": 0.21, "S3": 0.41}, "mean_basin_volumes_Å3": {"C": 10.3, "H": 6.1, "O": 16.8, "S": 23.5}}, "structure": {"cell": {"a": 7.026, "b": 24.541, "c": 4.756, "beta": 118.02}, "sites": [["C", "2a", 0, 0, 0], ["C", "4b", 0.0096, 0.3425, 0.8333], ["C", "4b", 0.1401, 0.373, 0.1187], ["C", "4b", 0.2114, 0.4721, 0.4319], ["C", "4b", 0.2728, 0.1913, 0.3628], ["C", "4b", 0.3258, 0.1447, 0.5588], ["C", "4b", 0.4261, 0.2295, 0.5298], ["H", "4b", 0.1374, 0.1964, 0.129], ["H", "4b", 0.2416, 0.1061, 0.504], ["H", "4b", 0.4485, 0.2712, 0.479], ["O", "4b", 0.072, 0.2903, 0.8159], ["O", "4b", 0.3115, 0.3583, 0.3367], ["S", "2a", 0.1887, 0, 0.3759], ["S", "4b", 0.0092, 0.4363, 0.1177], ["S", "4b", 0.3987, 0.4411, 0.7824]], "relaxed_in": "r²SCAN+rVV10", "starting_structure": "a measured one from the Crystallography Open Database"}, "ground_state": {"method": "r²SCAN+rVV10", "program": "our DFT code", "energy_above_hull_meV_per_atom": 331, "magnetic_order": "none"}, "notes_on_the_results": {"notes": ["The remaining notes are on the crystal's structure and ground state.", "Its volume ends 6% smaller than in the measured structure from which it began. The calculation leaves out thermal and zero-point expansion."]}, "run_times": {"this_property": ["Our DFT code, r²SCAN+rVV10 single point with Bader charges (28 atoms, 120 k-points): 24 s on 16 vCPUs (AMD EPYC)."]}}